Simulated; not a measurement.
{"formula": "V10Ga6C", "space_group": "P-31m", "property": "magnetic moments under pressure", "method": {"name": "r²SCAN, from cells of slightly less and more volume with the shape and atoms relaxed, at 0 K", "program": "dft", "known_error": "In our tests of r²SCAN on three strongly magnetic metals, the net moment's fall with pressure was within 12% of the measured one in two of them, but three times too small in YFe₂, and in 29 crystals whose d ln m/d ln V was 1 or more, another meta-GGA found no magnetic order in half, and typically differed by a factor of two in the rest."}, "notes": ["The remaining notes are on the crystal's structure and ground state.", "r²SCAN can give a metal moments that are too large, or that the real one lacks, and can choose the wrong order."], "structure": {"cell": {"a": 7.316, "c": 4.872}, "sites": [["V", "2c", "1/3", "2/3", 0], ["V", "2d", "1/3", "2/3", 0.5], ["V", "6k", 0.2285, 0, 0.2505], ["Ga", "6k", 0.4024, 0, 0.7475], ["C", "1a", 0, 0, 0]], "relaxed_in": "r²SCAN", "starting_structure": "a calculated one from the Alexandria database"}, "values": {"log_moment_slope_with_log_volume": 6.1, "hydrostatic_bulk_modulus_GPa": 161}, "ground_state": {"method": "r²SCAN", "program": "dft", "energy_above_hull_meV_per_atom": 7, "magnetic_order": "ferrimagnetic"}, "notes_on_the_results": {"notes": ["With 2% less and more volume (steps of 0.02 in ln V), and the shape and atoms relaxed, in the same magnetic order, the pressure changes by +3.38 and −3.04 GPa, which is a bulk modulus of 161 GPa. Each 1% of volume changes a by 0.31% and c by 0.37%.", "The integral of the spin density's size, which is 0.30 μB per atom, changes by −12.08% when squeezed and by +12.33% when stretched, so d ln m/d ln V is 6.10. The net moment changes by −0.135 and +0.158 μB per formula unit."]}, "run_times": {"this_property": ["r²SCAN relaxation in a fixed cell, 5 runs (17 atoms, 490 k-points, spin-polarised): from 50 s (3 steps) to 76 s (4 steps) on 16 vCPUs (AMD EPYC), summing to 5.4 min."]}}